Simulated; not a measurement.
{"formula": "KCuP2O6", "space_group": "C2/c", "property": "spin–orbit splittings at the band edges", "method": {"name": "r²SCAN with spin–orbit coupling", "program": "dft", "known_error": "In our tests on 11 semiconductors with no atom heavier than tellurium, r²SCAN's split-off energies were typically 5% under the measured ones (in Carrier and Wei, arXiv:cond-mat/0403409), while its gaps are usually too narrow, and its spin splittings have had only one test against measurement (Sakano et al., arXiv:1205.3005)."}, "notes": ["The bands, and so the gap, were made self-consistent with spin–orbit coupling, with no atom moved.", "The crystal has an inversion, which with time reversal keeps every level twofold, so no band's spins are split.", "The remaining notes are on the crystal's structure and ground state.", "r²SCAN binds monovalent Cu in oxides too weakly against divalent Cu and the metal, by about 0.1 eV for each Cu atom in our test against measurement. So it makes Cu₂O unstable against CuO and Cu, though the real one is stable.", "r²SCAN puts Cu's and Ag's filled d levels too high, so such a compound's gap is typically 0.8 to 1.5 eV too narrow, and can close."], "caution": "Some of these results are doubtful; see the notes after them.", "structure": {"cell": {"a": 10.545, "b": 11.883, "c": 4.656, "beta": 99.09}, "sites": [["K", "4e", 0, 0.1222, 0.25], ["Cu", "4e", 0, 0.6755, 0.25], ["P", "8f", 0.2106, 0.4253, 0.1751], ["O", "8f", 0.1248, 0.3271, 0.0761], ["O", "8f", 0.1486, 0.0882, 0.7876], ["O", "8f", 0.1647, 0.4673, 0.4703]], "relaxed_in": "r²SCAN", "starting_structure": "a calculated one from the Alexandria database"}, "values": {"r²SCAN_gap_without_the_coupling_eV": 3.2, "r²SCAN_gap_with_the_coupling_eV": 3.16, "valence_top_at": "Γ", "conduction_bottom_at": "Γ", "valence_spin_splitting_meV": 0, "valence_spin_splitting_coefficient_α_eV_Å": 0, "conduction_spin_splitting_meV": 0, "conduction_spin_splitting_coefficient_α_eV_Å": 0}, "ground_state": {"method": "r²SCAN", "program": "dft", "energy_above_hull_meV_per_atom": 62, "magnetic_order": "none"}, "notes_on_the_results": {"notes": ["Without the coupling, the valence edge at Γ has three levels within 143 meV. With it, the second pair of levels there lies 86 meV lower than the first, and the third 169 meV lower. The closest fit to one threefold level has a split-off energy of 82 meV. That doesn't count as a value, since without the coupling another level lies only 33 meV beyond them, and may be among those pairs.", "Without the coupling, the conduction edge isn't a threefold level that lies clear of the other bands, so it gets no split-off energy."]}, "run_times": {"this_property": ["r²SCAN+SOC single point with band energies (20 atoms, 36 k-points, with a search for the band edges over many further k-points): 23 s on 16 vCPUs (Intel Xeon)."]}}